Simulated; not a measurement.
{"formula": "Sc5Ni4Ge6", "space_group": "Immm", "property": "electric field gradients and quadrupole couplings", "method": {"name": "r²SCAN", "program": "our DFT code", "known_error": "In our tests on 74 crystals, 83 quadrupole couplings of various elements lay typically 10% from the measured ones, and within 25% four times in five, though small ones can be far off."}, "notes": ["The gradients are for atoms at rest. Vzz is the tensor's principal value of largest size. A coupling is the size of eQVzz/h, for the isotope's tabulated quadrupole moment Q (Stone, IAEA, INDC(NDS)-0833, 2021). A site's number counts its element's sites in the structure's order.", "The gradient at Ni is less sure than the known error says. In our repeats of gradients over 0.3 × 10²¹ V/m² that passed our other checks, our DFT code's and VASP's sizes differed by over a quarter at 17 of 48 sites of Ni and 12 of 44 of Ir, against 4% of all others."], "caution": "Some of these results are doubtful; see the notes after them.", "values": {"sites": {"Sc1": {"Vzz_1e21_V_per_m2": -1.58, "asymmetry": 0.66, "Vzz_axis": "along a", "isotope": "45Sc", "quadrupole_coupling_size_MHz": 8.43, "highest_NQR_line_MHz": 1.72}, "Sc2": {"Vzz_1e21_V_per_m2": 2.41, "asymmetry": 0.12, "Vzz_axis": "along a", "isotope": "45Sc", "quadrupole_coupling_size_MHz": 12.8, "highest_NQR_line_MHz": 2.74}, "Sc3": {"Vzz_1e21_V_per_m2": -0.19, "asymmetry": 0.61, "Vzz_axis": "along a", "isotope": "45Sc", "quadrupole_coupling_size_MHz": 0.988, "highest_NQR_line_MHz": 0.203}, "Ni": {"Vzz_1e21_V_per_m2": 3.53, "asymmetry": 0.3, "isotope": "61Ni", "quadrupole_coupling_size_MHz": 13.8, "highest_NQR_line_MHz": 7.02}, "Ge1": {"Vzz_1e21_V_per_m2": 7.98, "asymmetry": 0.25, "isotope": "73Ge", "quadrupole_coupling_size_MHz": 37.8, "highest_NQR_line_MHz": 6.27}, "Ge2": {"Vzz_1e21_V_per_m2": 7.82, "asymmetry": 0.59, "isotope": "73Ge", "quadrupole_coupling_size_MHz": 37.0, "highest_NQR_line_MHz": 6.0}}}, "structure": {"cell": {"a": 3.95, "b": 9.284, "c": 13.197}, "sites": [["Sc", "2a", 0, 0, 0], ["Sc", "4h", 0, 0.1707, 0.5], ["Sc", "4i", 0, 0, 0.2705], ["Ni", "8l", 0, 0.2689, 0.1733], ["Ge", "4j", 0.5, 0, 0.406], ["Ge", "8l", 0, 0.3642, 0.3499]], "relaxed_in": "r²SCAN", "starting_structure": "a calculated one, made by putting other elements into a structure from the Materials Project or the Crystallography Open Database and relaxing it with the learned potential PET-OMat"}, "ground_state": {"method": "r²SCAN", "program": "our DFT code", "energy_above_hull_meV_per_atom": 8, "magnetic_order": "none"}, "notes_on_the_results": {"notes": ["At Ni, Ge1 and Ge2, a coarser mesh of k-points may change the gradient by up to a quarter, or by 0.04 × 10²¹ V/m² where it is small."]}, "run_times": {"this_property": ["Our DFT code, r²SCAN single point with electric field gradients, 2 runs (15 atoms): 20 s (432 k-points) and 31 s (864 k-points) on 16 vCPUs (AMD EPYC)."]}}